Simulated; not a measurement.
{"material": "amorphous C₅₇Si₃₂H₁₁ at 2.362 g/cm³", "family": "covalent amorphous films", "design": {"base": "C", "second": "Si", "second_percent": 32, "third": "H", "third_percent": 11, "fourth": null, "fourth_percent": 0, "packing": 90}, "nominal_atomic_percent": {"C": 57.0, "H": 11.0, "Si": 32.0}, "method": "One cell of this glass, which learned potentials quenched from the melt and DFT then relaxed. One cell's values scatter about the glass's. Springs hindered gas molecules from forming while it was hot, and where there is Si they also hinder any O from bonding to C or H. The density is an input. So fast a quench leaves far more dangling bonds than a real film has, and the composition may really crystallise or unmix. VASP then calculated the cells in r²SCAN+rVV10 at one k-point, without spin. A cell counts as relaxed if no force is over 0.15 eV/Å. A learned potential proposes how the ions follow a strain or a field, and directions in which it slides are pinned. That can leave one cell's modulus a fifth too high. The moduli are Voigt's averages, an upper bound. Neighbours are counted within 0.4 Å of the sum of their covalent radii but not across four-membered rings, and their means are over the atoms other than hydrogen. The mean bond length averages each kind of bond's median, and leaves out bonds to hydrogen. The formation energy is from the elements' crystals and molecules, whose runs had their own cutoff and k-meshes, with no correction. The electrons' responses are plain r²SCAN's. The spectrum is of independent electrons on a finer mesh, with the empty bands raised by HSE06's shift. The index is at 633 nm, from ε∞ in a finite field, with that spectrum's dispersion. A defect's absorption can pull a cell's index below √ε∞.", "check_against_measurements": {"summary": "Against measurements on deposited films, at their measured densities, this method's mean error, and its root-mean-square error in a change, were: Young's modulus 15% high and 31% (9 cases, and 4 with no value); index 31% high and 76% (10 cases, and 7 with no value); dielectric constant κ 4% low and 23% (13 cases, and 1 with no value). Over amorphous materials of all sorts, they were 1% high and 2% for 50 bond lengths, and 1% high and 13% for 53 coordination numbers. The index did no better than predicting no change. No formation energy or thermal conductivity was compared.", "properties": {"Young's modulus": {"bar": "missed, with an error in a change of 31%, against a bar of 22% and 143% for predicting no change", "least_change_taken_as_resolved": "37%"}, "dielectric constant κ": {"bar": "missed, with an error in a change of 23%, against a bar of 15% and 40% for predicting no change", "least_change_taken_as_resolved": "27%"}, "mean bond length": {"bar": "missed, with an error in a change of 2.7% among films, against a bar of 2% and 22% for predicting no change", "least_change_taken_as_resolved": "4%"}, "mean coordination number": {"bar": "missed, with an error in a change of 13% (15% among films), against a bar of 10% and 69% for predicting no change", "least_change_taken_as_resolved": "17%"}}, "failed": {"refractive index": "an error in a change of 76%, against a bar of 3.5% and 18% for predicting no change"}}, "atoms_in_the_cell": {"C": 61, "H": 12, "Si": 34}, "density_g_per_cm3": 2.362, "youngs_modulus_gpa": 195.294, "mean_coordination": 3.642, "mean_bond_length_angstrom": 1.833, "formation_energy_ev_per_atom": 0.35, "pressure_gpa": -2.605, "bulk_modulus_gpa": 119.81, "shear_modulus_gpa": 79.496, "hse06_gap_between_levels_at_gamma_ev": 0.185, "failures": ["It gave no response to a field. Its gap in r²SCAN is under 0.25 eV, which is too narrow for a finite field."], "structure_from_the_learned_potential": {"cubic_cell_side_angstrom": 10.612, "positions_angstrom": {"C": [[3.872, 8.439, 9.806], [0.612, 5.786, 7.271], [1.687, 9.605, 4.948], [9.38, 2.187, 3.052], [7.816, 1.322, 1.207], [9.147, 5.729, 9.618], [2.011, 4.827, 5.653], [3.892, 8.808, 5.72], [6.368, 2.846, 9.344], [8.218, 0.121, 5.96], [9.59, 9.165, 7.708], [10.323, 0.363, 4.622], [3.127, 9.439, 4.714], [5.821, 6.659, 0.688], [6.325, 8.22, 7.557], [3.051, 4.123, 4.907], [0.577, 5.519, 3.633], [8.385, 1.35, 2.553], [1.938, 8.368, 7.098], [8.726, 2.116, 9.111], [3.496, 0.907, 7.147], [1.919, 5.102, 7.001], [1.902, 6.255, 9.685], [6.813, 0.399, 8.991], [8.37, 8.745, 0.245], [0.025, 6.012, 5.949], [10.328, 9.473, 6.555], [9.493, 6.721, 5.543], [0.88, 5.445, 4.987], [6.474, 5.709, 2.976], [5.631, 3.61, 5.053], [9.886, 1.808, 4.393], [4.867, 0.808, 7.348], [3.119, 10.403, 2.41], [5.285, 0.438, 8.704], [5.66, 9.875, 1.21], [9.775, 6.598, 1.903], [3.797, 9.996, 3.525], [4.54, 2.17, 0.788], [9.302, 3.836, 1.18], [3.324, 8.246, 6.879], [4.659, 5.81, 8.52], [10.179, 6.45, 3.222], [9.366, 7.155, 4.216], [9.66, 10.383, 5.698], [3.087, 3.187, 9.202], [6.61, 4.208, 9.881], [4.323, 4.269, 5.376], [7.268, 7.001, 7.905], [1.08, 5.149, 10.412], [1.031, 8.659, 1.001], [0.839, 10.332, 4.03], [9.97, 3.265, 2.356], [10.145, 8.333, 8.777], [2.656, 0.513, 8.208], [1.126, 9.137, 6.217], [8.206, 7.997, 3.699], [7.309, 1.867, 9.045], [6.928, 6.18, 1.597], [2.541, 3.279, 3.74], [1.898, 4.507, 1.002]], "H": [[0.645, 7.849, 1.64], [3.121, 1.403, 6.255], [5.59, 1.108, 6.598], [4.4, 5.023, 6.151], [8.271, 5.087, 9.556], [2.228, 2.298, 4.123], [0.146, 2.43, 4.624], [3.153, 7.166, 1.433], [2.367, 5.408, 1.438], [8.067, 0.601, 3.269], [3.368, 3.033, 3.066], [5.525, 2.52, 5.029]], "Si": [[7.136, 3.951, 6.246], [5.722, 8.48, 5.749], [10.457, 4.746, 8.689], [3.713, 10.263, 9.438], [1.322, 10.267, 2.164], [4.539, 7.675, 8.225], [1.007, 7.3, 8.314], [7.231, 10.318, 0.256], [7.705, 9.855, 7.626], [6.176, 4.013, 3.31], [7.34, 9.576, 4.557], [8.719, 2.037, 5.952], [10.256, 9.278, 10.465], [0.486, 0.869, 0.258], [9.193, 2.157, 0.218], [4.064, 0.382, 0.952], [8.574, 7.417, 9.268], [6.706, 6.924, 4.333], [4.698, 2.151, 9.442], [7.49, 4.432, 0.959], [5.081, 5.305, 10.345], [8.268, 7.594, 1.797], [2.469, 7.662, 0.201], [3.01, 4.977, 8.503], [5.162, 8.25, 0.499], [5.651, 10.373, 3.065], [10.05, 5.436, 0.557], [1.619, 1.827, 8.931], [10.02, 2.538, 7.941], [3.463, 3.661, 0.368], [6.407, 5.25, 8.205], [6.088, 2.133, 1.889], [7.864, 6.268, 6.249], [1.104, 4.029, 2.662]]}}, "structure_relaxed_by_dft": {"cubic_cell_side_angstrom": 10.612, "positions_angstrom": {"C": [[3.855, 8.452, 9.817], [0.555, 5.803, 7.315], [1.687, 9.589, 4.944], [9.369, 2.13, 3.085], [7.782, 1.301, 1.243], [9.055, 5.708, 9.762], [1.946, 4.802, 5.705], [3.898, 8.811, 5.721], [6.367, 2.855, 9.336], [8.217, 0.127, 5.965], [9.572, 9.159, 7.722], [10.327, 0.358, 4.646], [3.127, 9.417, 4.699], [5.824, 6.689, 0.664], [6.313, 8.219, 7.555], [3.003, 4.116, 4.957], [0.548, 5.506, 3.663], [8.565, 1.156, 2.494], [1.946, 8.385, 7.111], [8.72, 2.095, 9.167], [3.467, 0.866, 7.109], [1.853, 5.074, 7.063], [1.932, 6.264, 9.693], [6.794, 0.408, 8.978], [8.364, 8.78, 0.234], [10.598, 6.027, 5.982], [10.32, 9.447, 6.557], [9.472, 6.76, 5.547], [0.829, 5.424, 5.036], [6.552, 5.669, 2.899], [5.583, 3.656, 5.017], [9.893, 1.792, 4.424], [4.841, 0.777, 7.301], [3.116, 10.428, 2.409], [5.27, 0.453, 8.676], [5.644, 9.912, 1.19], [9.801, 6.628, 1.902], [3.799, 9.991, 3.521], [4.556, 2.177, 0.83], [9.334, 3.861, 1.224], [3.33, 8.258, 6.885], [4.635, 5.817, 8.533], [10.184, 6.467, 3.243], [9.375, 7.18, 4.217], [9.668, 10.361, 5.707], [3.073, 3.168, 9.22], [6.585, 4.238, 9.848], [4.284, 4.323, 5.374], [7.267, 6.982, 7.901], [1.102, 5.156, 10.392], [1.016, 8.681, 1.014], [0.846, 10.349, 4.035], [9.905, 3.275, 2.437], [10.132, 8.322, 8.799], [2.632, 0.485, 8.195], [1.124, 9.13, 6.22], [8.199, 8.041, 3.683], [7.298, 1.887, 9.034], [6.968, 6.231, 1.532], [2.51, 3.25, 3.799], [1.869, 4.485, 1.025]], "H": [[0.674, 7.867, 1.673], [3.068, 1.344, 6.214], [5.566, 1.098, 6.554], [4.368, 5.093, 6.138], [8.392, 5.009, 9.234], [2.176, 2.269, 4.177], [0.154, 2.42, 4.647], [3.107, 7.191, 1.489], [2.342, 5.381, 1.479], [8.609, 0.183, 2.991], [3.344, 3.002, 3.127], [5.463, 2.563, 5.039]], "Si": [[7.124, 3.99, 6.205], [5.724, 8.46, 5.716], [10.511, 4.706, 8.753], [3.706, 10.26, 9.437], [1.322, 10.286, 2.164], [4.537, 7.683, 8.241], [1.01, 7.315, 8.325], [7.22, 10.35, 0.226], [7.682, 9.858, 7.625], [6.228, 3.995, 3.285], [7.33, 9.619, 4.558], [8.696, 2.045, 5.964], [10.235, 9.283, 10.471], [0.456, 0.891, 0.266], [9.154, 2.173, 0.273], [4.038, 0.403, 0.951], [8.529, 7.434, 9.297], [6.684, 6.942, 4.252], [4.706, 2.164, 9.482], [7.798, 4.813, 0.543], [5.05, 5.303, 10.363], [8.283, 7.649, 1.786], [2.459, 7.678, 0.231], [2.994, 4.977, 8.522], [5.169, 8.285, 0.491], [5.658, 10.416, 3.058], [10.156, 5.423, 0.627], [1.611, 1.811, 8.947], [10.027, 2.508, 7.965], [3.447, 3.654, 0.407], [6.365, 5.246, 8.188], [6.087, 2.029, 1.962], [7.858, 6.276, 6.221], [1.065, 3.999, 2.711]]}}, "run_times": ["melt and quenches on learned NEPs in LAMMPS, and an anneal on PET-MAD-S 1.6, 6 runs (107 to 110 atoms): 3,047 to 4,116 s each on 4 vCPUs (AMD EPYC, Intel Xeon).", "r²SCAN+rVV10 relaxation in VASP, 6 runs (107 to 110 atoms): 311 to 672 s each on 16 vCPUs (AMD EPYC, Intel Xeon).", "r²SCAN response to a field in VASP (109 atoms): 1,821 s on 16 vCPUs (AMD EPYC).", "r²SCAN+rVV10 force constants in VASP (109 atoms): 440 s on 16 vCPUs (Intel Xeon).", "r²SCAN+rVV10 elastic constants in VASP, 6 runs (107 to 110 atoms): 717 to 1,628 s each on 16 vCPUs (AMD EPYC).", "HSE06 levels in VASP, 4 runs (107 to 109 atoms): 78 to 796 s each on 16 vCPUs (AMD EPYC, Intel Xeon).", "r²SCAN optical spectrum in VASP, 4 runs (107 to 109 atoms): 407 to 624 s each on 16 vCPUs (AMD EPYC).", "r²SCAN response to a field in VASP, with no result, 3 runs: 38 to 58 s each on 16 vCPUs (AMD EPYC, Intel Xeon)."]}